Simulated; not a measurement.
{"formula": "Sr2LaPaP4", "space_group": "P2/m", "property": "band gap", "method": {"name": "HSE06, without phonons or spin–orbit coupling, but for the values that name the coupling", "program": "dft", "known_error": "In our three tests on gaps that end in an empty f level, HSE06 without spin–orbit coupling lay 0 to 1.1 eV above the measured optical gap."}, "notes": ["The change that spin–orbit coupling makes to the gap is from HSE06 made self-consistent with it.", "Coordinates of k are in the reciprocal axes of the conventional cell.", "The remaining notes are on the crystal's structure and ground state.", "Few compounds of Pa have been made, so a missing competing phase is likelier than usual."], "structure": {"cell": {"a": 7.333, "b": 4.234, "c": 7.359, "beta": 109.23}, "sites": [["Sr", "1a", 0, 0, 0], ["Sr", "1e", 0.5, 0.5, 0], ["La", "1f", 0, 0.5, 0.5], ["Pa", "1g", 0.5, 0, 0.5], ["P", "2m", 0.2624, 0, 0.7228], ["P", "2n", 0.2766, 0.5, 0.2822]], "relaxed_in": "r²SCAN+rVV10", "starting_structure": "a calculated one from the Alexandria database"}, "values": {"band_gap_eV": 0.72, "gap_type": "indirect", "valence_top_at": "zone-boundary point k = (0.5, 0, −0.5)", "conduction_bottom_at": "Γ", "least_direct_gap_eV": 0.84, "least_direct_gap_at": "Γ", "band_gap_with_spin_orbit_eV": 0.71, "least_direct_gap_with_spin_orbit_eV": 0.79}, "ground_state": {"method": "r²SCAN+rVV10", "program": "dft", "energy_above_hull_meV_per_atom": 17, "band_gap_eV": 0.53, "band_gap_with_spin_orbit_eV": 0.52, "magnetic_order": "none"}, "notes_on_the_results": {"notes": ["The coupling changes the ground state's gap by at most a third, and on average narrows its direct gaps by under a third of the least one, so the bands are taken not to be inverted by it."]}, "run_times": {"this_property": ["HSE06 single point with band energies, 2 runs (8 atoms): 36 s (45 k-points, bands at 5 k-points) and 62 s (80 k-points, bands at 4 k-points) on 16 vCPUs.", "HSE06+SOC single point with band energies (8 atoms, 45 k-points, bands at 1 k-point): 2.9 min on 16 vCPUs (Intel Xeon).", "Together these used 72 vCPU-minutes."]}}